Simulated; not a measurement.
{"formula": "MoS2", "space_group": "P6_3/mmc", "property": "point defect", "of": {"defect": "interstitial W"}, "method": {"name": "HSE06 supercell at one k-point, with the atoms relaxed from where r²SCAN+rVV10 left them after a search in PBEsol, and corrected for its size, with r²SCAN+rVV10's changes of energy in a larger supercell of 114 atoms", "program": "VASP 6.6.1, with our DFT code for the band gap and the permittivities, and pydefect 0.10.1 for the correction", "known_error": "Twelve levels of V to Ni in five semiconductors, none an oxide or halide, lay 0.2 eV too near the valence band on average and up to 0.75; those tests had no larger supercell, no relaxation in the hybrid and no 4d or 5d guest. This method failed a later check on impurities of many sorts, though it would have passed without the cases in Ge. It missed 11 of 52 measured levels, and we allowed at most a fifth. With each missed one put at a band edge, it was off by 17% of the gap on average, and a guess of mid-gap by 24%. That leaves out 54 more, which it hadn't settled or hadn't been run for. Of the 33 in hosts other than Ge it missed 2, and was off by 9%, against that guess's 24%."}, "notes": ["Charges from +6 to −4 were calculated, in a supercell of 54 atoms whose images lie 9.5 Å apart. There, at one mean-value k-point, away from Γ, VASP relaxed 44 defect structures with PBEsol, and then, with r²SCAN+rVV10, the best at each charge that the defect held. A relaxation stops, often at its first step in the second functional, once it is predicted to gain under 4 meV more in the first or 8 meV in the second, and that gain is counted. One that runs out of steps may have up to 50 meV left. The size correction (after Kumagai and Oba) uses a static permittivity of 5.8 to 14.8 by axis.", "Where W has a partly filled d or f shell, its levels are less sure, since its starting structures and spins come from semilocal functionals, and a hybrid too can misplace such a shell.", "Each charge's spin was chosen at a k-point that splits degenerate levels, and in PBEsol unless another came close there, so a higher one may be the true one. Only its likeliest places were calculated, so a lower one may have been missed. Only the nearest neighbours are listed, so longer bonds may be left out.", "Spin–orbit coupling is left out, though it is strong in the 5d shell of W, so any level or spin that involves that shell is less sure."], "caution": "Some of these results are doubtful; see the notes after them.", "structure": {"cell": {"a": 3.173, "c": 12.435}, "sites": [["Mo", "2c", "1/3", "2/3", 0.25], ["S", "4f", "1/3", "2/3", 0.6249]], "relaxed_in": "r²SCAN+rVV10", "starting_structure": "a measured one from the Crystallography Open Database"}, "values": {"host_band_gap_eV": 1.45, "stable_charges": null, "transition_levels": [{"charges": "+3/+2", "above_valence_band_eV": 0.37, "below_conduction_band_eV": 1.08}, {"charges": "+2/+1", "above_valence_band_eV": 0.79, "below_conduction_band_eV": 0.66}, {"charges": "+1/-1", "above_valence_band_eV": null, "below_conduction_band_eV": null}], "capture_of_a_carrier": {"charge_before": 1, "captures": "hole", "zero_phonon_line_eV": 0.79, "relaxation_energy_eV": 0.06, "mean_phonon_energy_meV": null, "huang_rhys_factor": null, "classical_barrier_to_nonradiative_capture_eV": null, "emission_peak_if_radiative_eV": 0.73, "emission_width_at_300_K_eV": 0.14}}, "ground_state": {"method": "r²SCAN+rVV10", "program": "our DFT code", "energy_above_hull_meV_per_atom": 0, "magnetic_order": "none"}, "notes_on_the_results": {"notes": ["VASP then relaxed the perfect cell and 14 of the defect's structures in HSE06, on the same lattice but without dispersion forces. The perfect cell's atoms moved by up to 0.02 Å, which gained 0.19 eV, and the defect's structures were given the same moves beforehand. The valence-band top is the perfect cell's highest level, moved by r²SCAN's step from its k-point to the true top. The gap of 1.45 eV is HSE06's by our DFT code on r²SCAN's structure, less the 0.02 eV by which relaxing narrowed it at the cell's k-point.", "At a charge of 0 it was run only without spin, between two states that have spin. So a lower state there may have been missed, and the level that skips it isn't settled.", "With r²SCAN+rVV10, VASP also relaxed the states that are stable or nearly so in a larger supercell, of 114 atoms whose images lie 13.8 Å apart, and corrected them likewise. That changed their energies by +0.47 eV at +3, +0.14 eV at +2, −0.10 eV at +1, 0.00 eV at 0, +0.05 eV at −1, +0.15 eV at −2, +0.38 eV at −3 and +0.73 eV at −4. HSE06 wasn't run in that cell, and its energies at those charges are given the same changes. A still larger cell might move a level by up to as much again, either way.", "As the Fermi level rises through the gap, the defect's charge seems to go from +3 to +2, then +1, then −1. (+3/+2) lies 0.37 eV above the valence-band top and 1.08 eV below the conduction-band bottom. (+2/+1) lies 0.79 eV above the valence-band top and 0.66 eV below the conduction-band bottom. (+1/−1) isn't settled, and came out 1.13 eV above the valence-band top and 0.33 eV below the conduction-band bottom. It takes more than one electron at once, but there the charge 0 lies 0.01 eV higher, so near that a negative U isn't shown.", "Counting from the valence-band top, the study from r²SCAN+rVV10's energies, in HSE06's gap of 1.47 eV on r²SCAN's structure, has (+3/+2) at 0.34 eV; (+2/+1) at 0.67 eV; (+1/−1) at 1.05 eV; (−1/−2) at 1.36 eV.", "At a charge of +3, with three unpaired electrons and 77% of the atoms' spin on one W, it has 6 S at 2.44 Å. At a charge of +2, with two unpaired electrons and 72% of the atoms' spin on one W, it has 6 S at 2.44 Å. At a charge of +1, with one unpaired electron and 61% of the atoms' spin on one W, it has 6 S at 2.42 Å. At a charge of −1, with one unpaired electron and 42% of the atoms' spin on one W, it has 4 S at 2.22 Å.", "The defect's own relaxation in HSE06 gained 0.04 eV at +6, 0.01 eV at +5, 0.02 eV at +4, 0.01 eV at +3, 0.01 eV at +2, 0.01 eV at +1, 0.02 eV at 0, 0.02 eV at −1, 0.02 eV at −2, 0.04 eV at −3 and 0.04 eV at −4.", "At a charge of +1 the defect can capture a hole from the valence-band top, which frees 0.79 eV. The atoms then move, by 1.2 amu^½ Å in mass-weighted distance, and give 0.06 eV to phonons, so the emission peaks at 0.73 eV. They relax too little within the cell for the phonons' energy to be told from noise, but by a classical estimate the band is 0.14 eV wide at half its height at 300 K. As it came, that energy is 35 meV, for a Huang–Rhys factor of 1.8, which is only for information. The two states' parabolas cross 2.1 eV up, which is the classical barrier to capture without light. Any error in HSE06's gap passes into these energies. This isn't the light of a transition within W's own d or f shells, which wasn't calculated. With so little relaxation the barrier can't be told from noise either. In our one test, HSE06 put the emission of C in GaN 0.6 eV too low.", "These further numbers aren't settled. Another state at a charge of +4 isn't counted, since some of the charge is in a band. If it is counted, then by HSE06's own states, at +6, +5, +4, +3, +2, +1, 0, −1, −2, −3 and −4, (+4/+3) lies 0.18 eV above the valence-band top. The energy of so spread a hole depends on the cell. At its one k-point, the perfect crystal's highest filled level lies 0.32 eV below the valence-band top, and the hole gains up to 0.13 eV by exchange with itself.", "In r²SCAN another spin lay about as low at a charge of +2, +1 and −1. The hybrid may not have been run with that spin, so such a charge may be more stable than it seems here.", "This defect has no settled list of stable charges in HSE06, so the functionals aren't compared on those, or on whether it has donor or acceptor levels. Of the levels that can be compared, (+2/+1) differs most: r²SCAN+rVV10 and HSE06 put it 46% and 54% of the way up their gaps, and differ by 8% of the gap. Levels that aren't settled in HSE06 are left out of this comparison, and the functionals may differ more on those. These results aren't independent: the hybrid starts from r²SCAN+rVV10's structures and spins and tries no other charge, and r²SCAN+rVV10 takes HSE06's band edges. The defect wasn't calculated in DD-RSH-CAM.", "Across a series of dopants between the atoms in this crystal, r²SCAN+rVV10 and HSE06 mostly agree on the trend of the levels that both give as values. Among 18 dopants, 64 pairs of those levels have the same charges and lie at least 5% of the gap apart in some functional, and both put 55 of these pairs in the same order. That leaves out any level that one of them doesn't settle, on which they may agree less. On whether a dopant can turn positive, negative, both or neither anywhere in the gap, they agree for 22 of the 23 whose stable charges both give. DD-RSH-CAM has too few of those levels to be compared.", "The remaining notes are on the crystal's structure and ground state.", "At its size, the gap in r²SCAN+rVV10 is typically 20 to 40% too narrow, by our tests, and can be under half the real one."]}, "run_times": {"this_property": ["Our DFT code, r²SCAN single point, 2 runs (6 atoms): 4 s (98 k-points) and 9 s (432 k-points) on 4 vCPUs (Intel Xeon).", "Our DFT code, r²SCAN single point with band energies, 4 runs (6 atoms): from 7 s (98 k-points, bands at 8 k-points) to 11 s (98 k-points, bands at 79 k-points) on 4 vCPUs (Intel Xeon), summing to 34 s.", "Our DFT code, HSE06 single point with band energies (6 atoms, 243 k-points, bands at 4 k-points): 47 s on 16 vCPUs (Intel Xeon).", "Our DFT code, r²SCAN DFPT Γ-point phonons, permittivity and Born charges with their ground state (6 atoms, 243 k-points, further k-points of its own for the field's response): 12 s on 16 vCPUs (Intel Xeon).", "pydefect, finite-size charge corrections, 78 runs: 2 to 4 s each on 4 vCPUs, summing to 3.2 min.", "Its runs, timed or not, include those on the perfect crystal, and the semilocal search for the defect's structures."]}}